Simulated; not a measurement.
{"material": "amorphous Ge₂₈Te₃₇Se₃₅", "family": "selector and phase-change alloys", "design": {"base": "Se", "second": "Te", "second_percent": 37, "third": "Ge", "third_percent": 28, "fourth": null, "fourth_percent": 0}, "nominal_atomic_percent": {"Ge": 28.0, "Se": 35.0, "Te": 37.0}, "method": "One cell of this glass, which learned potentials quenched from the melt and DFT then relaxed. One cell's values scatter about the glass's. The melts were cooled under a load, which was chosen to bring six trial glasses near their measured densities. So fast a quench leaves more disorder than a real glass has, and the composition may really crystallise or unmix. VASP then calculated the cells in r²SCAN+rVV10 at one k-point, without spin. A cell counts as relaxed if no force is over 0.15 eV/Å. A learned potential proposes how the ions follow a strain or a field, and directions in which it slides are pinned. That can leave one cell's modulus a fifth too high. The moduli are Voigt's averages, an upper bound. Neighbours are counted within 0.4 Å of the sum of their covalent radii but not across four-membered rings, and their means are over the atoms. The mean bond length averages each kind of bond's median. The formation energy is from the elements' crystals and molecules, whose runs had their own cutoff and k-meshes, with no correction. The electrons' responses are plain r²SCAN's. The spectrum is of independent electrons on a finer mesh, with the empty bands raised by HSE06's shift. Tauc's line is fitted where α is 100,000 to 400,000 per cm. The index is at 1550 nm, from that spectrum alone. The index leaves out the defects' absorption, below the Tauc gap or under 0.25 eV in r²SCAN. A nearly gapless cell's index can be a fifth from the others'.", "check_against_measurements": {"summary": "Against measurements on chalcogenide films and glasses, this method's mean error, and its root-mean-square error in a change, were: density 3% low and 4% (32 cases, and 1 with no value); Young's modulus 14% low and 20% (32 cases); index 7% high and 11% (18 cases); dielectric constant κ 4% high and 24% (8 cases, and 2 with no value); Tauc gap 22% low and 29% (27 cases). Over amorphous materials of all sorts, they were 1% high and 2% for 50 bond lengths, and 1% high and 13% for 53 coordination numbers. Between like materials the Tauc gap did no better than predicting no change. There were too few cases to judge dielectric constant κ. No formation energy or thermal conductivity was compared.", "properties": {"density": {"bar": "met", "least_change_taken_as_resolved": "10%"}, "Young's modulus": {"bar": "missed, with an error in a change of 20%, against a bar of 13% and 44% for predicting no change", "least_change_taken_as_resolved": "22%"}, "refractive index": {"bar": "missed, with an error in a change of 11%, against a bar of 3.5% and 22% for predicting no change", "least_change_taken_as_resolved": "13%"}, "mean bond length": {"bar": "missed, with an error in a change of 2.7% among films, against a bar of 2% and 22% for predicting no change", "least_change_taken_as_resolved": "4%"}, "mean coordination number": {"bar": "missed, with an error in a change of 13% (15% among films), against a bar of 10% and 69% for predicting no change", "least_change_taken_as_resolved": "17%"}}, "failed": {"Tauc gap, between like materials": "an error in a change of 29%, against a bar of 9% and 24% for predicting no change"}}, "atoms_in_the_cell": {"Ge": 28, "Se": 35, "Te": 37}, "density_g_per_cm3": 4.827, "youngs_modulus_gpa": 16.13, "mean_coordination": 2.6, "mean_bond_length_angstrom": 2.526, "formation_energy_ev_per_atom": -0.07, "bulk_modulus_gpa": 12.936, "shear_modulus_gpa": 6.242, "failures": [], "structure_from_the_learned_potential": {"cubic_cell_side_angstrom": 14.794, "positions_angstrom": {"Ge": [[10.293, 14.514, 12.4], [13.071, 3.198, 2.177], [13.59, 1.314, 12.513], [2.713, 12.859, 7.828], [13.05, 13.114, 14.564], [11.091, 10.167, 7.475], [3.686, 3.08, 2.077], [14.618, 13.806, 7.07], [10.03, 1.53, 3.7], [10.099, 6.576, 7.811], [5.49, 0.578, 0.159], [12.93, 2.035, 5.891], [14.106, 4.181, 5.93], [7.038, 4.999, 6.174], [13.215, 7.56, 5.918], [7.543, 8.97, 12.924], [7.242, 1.983, 12.927], [4.271, 6.691, 3.764], [4.31, 10.533, 12.438], [10.819, 7.488, 13.146], [11.024, 13.414, 6.012], [1.592, 11.412, 13.71], [0.287, 11.12, 2.099], [1.44, 2.451, 4.031], [9.106, 12.876, 9.334], [1.902, 8.81, 3.209], [8.026, 5.079, 14.114], [6.429, 13.262, 7.898]], "Se": [[14.398, 0.281, 14.538], [8.085, 5.349, 8.277], [13.338, 0.852, 7.883], [2.747, 9.328, 13.796], [12.308, 14.617, 11.16], [12.986, 12.201, 2.021], [8.272, 14.759, 8.122], [4.15, 8.669, 2.432], [8.735, 12.922, 11.663], [3.6, 2.01, 14.776], [10.151, 10.974, 5.471], [10.808, 6.807, 0.677], [9.854, 9.644, 12.831], [1.569, 3.484, 6.142], [3.443, 1.277, 3.643], [7.494, 11.272, 8.697], [0.33, 8.833, 1.378], [13.374, 9.61, 7.232], [1.192, 10.823, 4.258], [10.814, 14.123, 3.521], [7.401, 1.956, 0.527], [5.318, 4.773, 2.665], [13.379, 12.774, 5.398], [5.866, 0.06, 12.664], [9.923, 8.677, 8.946], [10.674, 2.616, 5.717], [9.422, 1.888, 11.958], [6.413, 11.015, 13.426], [10.722, 13.681, 14.595], [1.609, 4.192, 2.385], [3.055, 12.556, 12.236], [0.606, 12.508, 8.917], [1.939, 14.381, 6.159], [10.85, 6.965, 5.638], [1.833, 12.51, 0.994]], "Te": [[13.402, 5.302, 3.662], [13.902, 11.276, 12.932], [12.361, 3.544, 13.061], [13.964, 1.004, 3.583], [9.301, 5.855, 11.842], [11.572, 12.157, 9.074], [0.68, 1.639, 10.709], [5.639, 7.29, 5.999], [7.851, 13.625, 2.733], [1.29, 9.082, 10.293], [10.66, 2.693, 1.45], [6.192, 4.218, 12.293], [13.325, 8.529, 10.14], [8.395, 4.647, 4.086], [3.326, 5.75, 8.551], [6.728, 7.35, 14.762], [14.448, 3.901, 0.033], [6.728, 7.761, 10.742], [9.186, 10.342, 1.772], [13.933, 5.848, 8.0], [7.69, 9.21, 5.61], [4.533, 3.206, 9.119], [13.369, 7.35, 12.691], [5.28, 3.094, 6.487], [11.61, 4.826, 9.058], [2.465, 3.331, 11.933], [3.938, 10.889, 6.61], [1.853, 6.792, 4.828], [7.474, 1.465, 3.895], [5.525, 12.902, 5.513], [11.644, 9.012, 1.619], [4.435, 14.025, 9.387], [5.265, 13.37, 1.774], [4.63, 9.529, 10.089], [1.808, 8.377, 7.627], [7.754, 8.328, 2.849], [1.997, 5.943, 11.028]]}}, "structure_relaxed_by_dft": {"cubic_cell_side_angstrom": 14.849, "positions_angstrom": {"Ge": [[10.259, 14.469, 12.457], [12.948, 3.178, 2.216], [13.518, 1.285, 12.599], [2.611, 12.927, 7.811], [13.074, 13.113, 14.587], [11.266, 10.184, 7.5], [3.611, 3.097, 2.16], [14.498, 13.777, 7.071], [9.857, 1.471, 3.79], [10.368, 6.703, 7.785], [5.342, 0.593, 0.136], [12.834, 2.216, 5.924], [14.039, 4.365, 6.177], [7.383, 5.405, 5.808], [13.695, 7.711, 6.187], [7.571, 8.923, 13.069], [7.198, 1.929, 12.984], [4.214, 6.598, 3.805], [4.42, 10.739, 12.753], [10.831, 7.399, 13.05], [10.975, 13.504, 5.98], [1.605, 11.55, 13.875], [0.179, 11.078, 2.149], [1.341, 2.498, 4.158], [9.04, 12.976, 9.358], [1.825, 8.737, 3.269], [8.023, 5.002, 14.031], [6.342, 13.455, 7.876]], "Se": [[14.47, 0.209, 14.551], [8.395, 5.379, 7.966], [13.002, 0.695, 7.757], [2.804, 9.488, 13.999], [12.296, 14.569, 11.257], [12.917, 12.11, 1.943], [8.196, 0.084, 8.266], [4.004, 8.471, 2.32], [8.698, 12.879, 11.697], [3.479, 2.077, 0.038], [10.365, 10.867, 5.347], [10.827, 6.531, 0.483], [9.897, 9.585, 12.909], [1.409, 3.411, 6.305], [3.382, 1.344, 3.776], [7.434, 11.411, 8.581], [0.308, 8.801, 1.388], [13.609, 9.812, 7.433], [1.044, 10.736, 4.324], [10.893, 14.228, 3.519], [7.267, 1.964, 0.537], [5.334, 4.742, 2.609], [13.273, 12.683, 5.403], [5.788, 0.039, 12.706], [9.944, 8.778, 8.876], [10.48, 2.644, 5.774], [9.375, 1.795, 12.011], [6.53, 10.963, 13.802], [10.745, 13.676, 14.658], [1.536, 4.216, 2.483], [3.16, 12.774, 12.561], [0.532, 12.583, 8.955], [1.736, 14.328, 6.078], [11.345, 7.13, 5.714], [1.709, 12.576, 1.151]], "Te": [[13.443, 5.235, 3.704], [14.034, 11.306, 12.952], [12.145, 3.396, 13.277], [13.919, 1.079, 3.686], [9.161, 5.9, 11.72], [11.508, 12.245, 9.055], [0.273, 1.783, 10.571], [5.696, 7.455, 5.882], [7.851, 13.518, 2.399], [1.782, 9.072, 10.6], [10.479, 2.669, 1.518], [6.116, 4.125, 12.249], [13.654, 8.558, 10.301], [8.809, 5.698, 3.612], [3.834, 5.864, 8.567], [6.767, 7.248, 0.031], [14.287, 3.895, 0.07], [6.74, 7.853, 10.829], [9.425, 10.152, 1.756], [14.187, 6.176, 8.436], [7.954, 9.696, 5.65], [5.543, 3.492, 8.703], [13.409, 7.204, 12.703], [5.642, 3.416, 5.958], [11.796, 5.073, 9.246], [2.623, 2.861, 11.489], [3.914, 10.954, 6.647], [1.836, 6.799, 4.994], [7.326, 0.872, 4.086], [5.374, 13.075, 5.508], [11.71, 8.664, 1.542], [4.32, 14.146, 9.359], [5.201, 13.355, 1.676], [4.681, 9.827, 10.342], [2.014, 8.423, 7.88], [7.763, 8.367, 3.187], [2.443, 5.561, 11.024]]}}, "run_times": ["melt and quench on a learned NEP in LAMMPS, and an anneal on PET-MAD-S 1.6, 6 runs (100 atoms): 831 to 1,000 s each on 4 vCPUs (AMD EPYC).", "r²SCAN+rVV10 relaxation in VASP, 6 runs (100 atoms): 878 to 1,799 s each on 16 vCPUs (AMD EPYC, Intel Xeon).", "r²SCAN response to a field in VASP, 2 runs (100 atoms): 3,145 to 5,587 s each on 16 vCPUs (AMD EPYC).", "r²SCAN+rVV10 force constants in VASP, 2 runs (100 atoms): 783 to 799 s each on 16 vCPUs (AMD EPYC, Intel Xeon).", "r²SCAN+rVV10 elastic constants in VASP, 6 runs (100 atoms): 1,223 to 1,953 s each on 16 vCPUs (AMD EPYC).", "HSE06 levels in VASP, 4 runs (100 atoms): 175 to 306 s each on 16 vCPUs (AMD EPYC).", "r²SCAN optical spectrum in VASP, 4 runs (100 atoms): 525 to 1,048 s each on 16 vCPUs (AMD EPYC).", "r²SCAN response to a field in VASP, with no result, 2 runs: 194 to 7,625 s each on 16 vCPUs (AMD EPYC)."]}